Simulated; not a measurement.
{"formula": "Ba2TiSnO6", "space_group": "Fm-3m", "property": "Seebeck coefficient against doping and temperature", "of": {"carriers": "holes"}, "method": {"name": "Boltzmann equation at a constant relaxation time, on r²SCAN's bands with spin–orbit coupling", "program": "The DFT code and BoltzTraP2 26.3.1", "known_error": "In our only tests with gaps over 1 eV in r²SCAN, on three oxides and TiCoSb, whose gaps reach 2.2 eV, it fell short of all 14 measured coefficients, typically by a third."}, "notes": ["BoltzTraP2 interpolated the bands from 74 k-points that symmetry leaves distinct, and misses further points near the edges by about 2 meV.", "Each mass is that of one parabolic band with as many holes and the same conductivity or Seebeck coefficient.", "While one sign of carrier conducts, the coefficient depends on how the relaxation time changes with energy, and not on its length. The second set of values has scattering in proportion to the density of states, which in doped crystals missed measurements by more, nearly always falling short, and sometimes had the wrong sign.", "Doping only moves the Fermi level in the static crystal's bands, which is crude at 10²¹ per cm³. Phonon drag and polarons are left out, and whether the crystal can be so doped or so heated isn't calculated.", "The remaining notes are on the crystal's structure and ground state.", "In a wide-gap oxide of Ti, V, Nb, Ta, Mo or W, the gap in r²SCAN is typically 0 to 15% below the measured edge of absorption, by our tests."], "caution": "Some of these results are doubtful; see the notes after them.", "values": {"net_doping_per_cm3": [1e+18, 1e+19, 1e+20, 1e+21], "seebeck_coefficient_microvolt_per_K": {"300 K": [739, 541, 345, 158], "600 K": [809, 610, 412, 215], "900 K": [847, 649, 451, 254]}, "seebeck_coefficient_with_scattering_by_density_of_states_microvolt_per_K": {"300 K": [678, 480, 289, 136], "600 K": [776, 578, 381, 190], "900 K": [815, 617, 419, 222]}, "conductivity_over_relaxation_time_1e18_per_ohm_m_s": {"300 K": [0.015, 0.15, 1.4, 14], "600 K": [0.014, 0.14, 1.4, 13], "900 K": [0.012, 0.12, 1.2, 12]}, "fermi_level_below_the_valence_band_top_eV": {"300 K": [-0.15, -0.09, -0.03, 0.05], "600 K": [-0.36, -0.24, -0.12, 0.01], "900 K": [-0.59, -0.41, -0.23, -0.04]}, "conductivity_mass_in_electron_masses": {"300 K": [1.9, 1.9, 1.9, 2.0], "600 K": [2.1, 2.1, 2.1, 2.1], "900 K": [2.3, 2.3, 2.3, 2.4]}, "seebeck_mass_in_electron_masses": {"300 K": [6.7, 6.7, 6.7, 6.6], "600 K": [5.7, 5.7, 5.7, 5.5], "900 K": [5.2, 5.2, 5.2, 5.0]}, "highest_power_factor_over_relaxation_time_1e10_W_per_m_K2_s": {"300 K": 36, "600 K": 62, "900 K": 76}, "doping_at_that_power_factor_per_cm3": {"300 K": 1e+21, "600 K": 1e+21, "900 K": 1e+21}, "seebeck_coefficient_at_that_power_factor_microvolt_per_K": {"300 K": 158, "600 K": 215, "900 K": 254}, "gap_of_these_bands_eV": 3.41}, "structure": {"cell": {"a": 8.124}, "sites": [["Ba", "8c", 0.25, 0.25, 0.25], ["Ti", "4a", 0, 0, 0], ["Sn", "4b", 0.5, 0.5, 0.5], ["O", "24e", 0.2441, 0, 0]], "relaxed_in": "r²SCAN", "starting_structure": "a calculated one from the Alexandria database"}, "ground_state": {"method": "r²SCAN", "program": "dft", "energy_above_hull_meV_per_atom": 0, "magnetic_order": "none"}, "notes_on_the_results": {"notes": ["The bands have a gap of 3.41 eV, against a gap of 3.41 eV without spin–orbit coupling.", "Within 0.3 eV of their top, the valence bands have maxima at Γ (one valley, shared by 2 bands), at Γ (one valley, 0.02 eV lower), at a point near k = (0.19, 0.19, 0) (one valley, 0.27 eV lower) and at Γ (one valley, 0.28 eV lower). Here k is in the reciprocal axes of the conventional cell. Valleys with a barrier of under 15 meV between them count as one.", "The highest power factor is sought among the dopings of 10¹⁷ to 10²¹ per cm³ that give the coefficient the carriers' own sign, and leave the Fermi level within 0.5 eV of the gap. At 300, 600 and 900 K it is still rising at one of those limits."]}, "run_times": {"this_property": ["r²SCAN+SOC single point with band energies, 2 runs (10 atoms, 4×4×4 k-mesh): 15 s (bands at 12 k-points) and 16 s (bands at 20 k-points) on 4 vCPUs (Intel Xeon).", "r²SCAN+SOC single point with band energies (10 atoms, 4×4×4 k-mesh, bands at 70 k-points): 21 s on 16 vCPUs (Intel Xeon).", "BoltzTraP2, band interpolation and Boltzmann transport (10 atoms, 13 bands, 74 irreducible k-points): 7 s on 4 vCPUs (AMD EPYC).", "BoltzTraP2, band interpolation and search for valleys (10 atoms, 13 bands, 74 irreducible k-points): 3 s on 4 vCPUs (AMD EPYC).", "Together these used 8.3 vCPU-minutes."]}}